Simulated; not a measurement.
{"formula": "C11H10AgN3O3", "space_group": "P2/c", "property": "orbital make-up of the electronic states", "method": {"name": "r²SCAN+rVV10, with Löwdin's projections of the states", "program": "our DFT code", "known_error": "In our tests on 61 crystals, our DFT code and VASP agreed within 0.05 eV on a centre and 1 point on a share nine times in ten, but another choice of orbitals often changes a share by 10 to 60% of itself, and typically moves a centre by 0.1 eV, or by 0.3 for an early metal's d and 0.7 for a metal's p."}, "notes": ["Our DFT code projects the states on free atoms' orbitals, made orthogonal by Löwdin's method, and our own script averages over energy, so counts and shares are approximate.", "A shell's centre is the mean energy of the middle 80% of its filled states, over all its element's atoms, and its marks are the means around their 10% and 90% points. Its count includes its share of the bonds, so a formally empty shell has one too.", "Energies are from the valence-band top, and states are counted down to −12 eV. A shell may have gaps between its marks, so its centre is a mean and needn't be a level. Weight in a distant band can pull a mark far out, and the centre too.", "The shares of the highest filled and the lowest empty state are means over any states that are degenerate with them. Those within 0.3 eV can differ, since a flatter band nearby can outweigh that state.", "The rest of the states lies in shells that aren't named, such as most elements' outer s, or in no orbital, as between the atoms. Most metals' empty p shells aren't projected on, so their neighbours' counts and shares take in part of that weight.", "The remaining notes are on the crystal's structure and ground state.", "r²SCAN+rVV10 puts Cu's and Ag's filled d levels too high, so such a compound's gap is typically 0.6 to 1.1 eV too narrow, and can close."], "caution": "Some of these results are doubtful; see the notes after them.", "structure": {"cell": {"a": 5.392, "b": 8.118, "c": 12.445, "beta": 93.45}, "sites": [["Ag", "2e", 0, 0.2559, 0.25], ["C", "2f", 0.5, 0.4887, 0.25], ["C", "4g", 0.2827, 0.3022, 0.9815], ["C", "4g", 0.2847, 0.3949, 0.0753], ["C", "4g", 0.3177, 0.2002, 0.4589], ["C", "4g", 0.4868, 0.2041, 0.9637], ["C", "4g", 0.4886, 0.3867, 0.1492], ["O", "2e", 0, 0.7324, 0.25], ["O", "4g", 0.0829, 0.0356, 0.6724], ["N", "2e", 0, 0.8869, 0.25], ["N", "4g", 0.3163, 0.2888, 0.3678], ["H", "4g", 0.1272, 0.3066, 0.9221], ["H", "4g", 0.1339, 0.4779, 0.0913], ["H", "4g", 0.1564, 0.1236, 0.4692], ["H", "4g", 0.3359, 0.4318, 0.7488], ["H", "4g", 0.4987, 0.1313, 0.8912]], "relaxed_in": "r²SCAN+rVV10", "starting_structure": "a measured one from the Crystallography Open Database"}, "values": {"filled_shells": {"Ag 4d": {"electrons_per_atom": 9.8, "centre_eV": -1.95, "lower_mark_eV": -3.5, "upper_mark_eV": -0.5}, "C 2p": {"electrons_per_atom": 2.8, "centre_eV": -5.35, "lower_mark_eV": -9.9, "upper_mark_eV": -1.8}, "O 2p": {"electrons_per_atom": 4.5, "centre_eV": -3.47, "lower_mark_eV": -8.5, "upper_mark_eV": -0.7}, "N 2p": {"electrons_per_atom": 3.0, "centre_eV": -5.71, "lower_mark_eV": -10.0, "upper_mark_eV": -1.9}, "H 1s": {"electrons_per_atom": 0.7, "centre_eV": -6.17, "lower_mark_eV": -10.3, "upper_mark_eV": -3.5}}, "shares_within_0.3_eV_of_the_valence_band_top_percent": {"Ag 4d": 48, "N 2p": 16, "C 2p": 12, "O 2p": 8, "H 1s": 1, "the rest": 14}, "shares_within_0.3_eV_of_the_conduction_band_bottom_percent": {"C 2p": 67, "N 2p": 24, "Ag 4d": 1, "H 1s": 1, "O 2p": 1, "the rest": 7}, "shares_of_the_highest_filled_state_percent": {"Ag 4d": 48, "N 2p": 16, "C 2p": 13, "O 2p": 9, "H 1s": 2, "the rest": 14}, "shares_of_the_lowest_empty_state_percent": {"C 2p": 68, "N 2p": 24, "H 1s": 1, "Ag 4d": 1, "the rest": 7}}, "ground_state": {"method": "r²SCAN+rVV10", "program": "our DFT code", "energy_above_hull_meV_per_atom": 367, "magnetic_order": "none"}, "notes_on_the_results": {"notes": ["What a shell has below the lowest energy that is counted, as in the 2s bands of N, O and F, is left out, so its count can be short. That limit may run through a band here, so the marks and centres of N 2p and H 1s may depend on it.", "The remaining notes are on the crystal's structure and ground state.", "Its volume ends 6% smaller than in the measured structure from which it began. The calculation leaves out thermal and zero-point expansion."]}, "run_times": {"this_property": ["Our DFT code, r²SCAN+rVV10 single point with density of states (56 atoms, 45 k-points, 385-point k-mesh for the density of states): 80 s on 16 vCPUs (AMD EPYC)."]}}